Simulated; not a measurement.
{"formula": "NaEuP4O12", "space_group": "P2_1/c", "property": "electric field gradients and quadrupole couplings", "method": {"name": "r²SCAN", "program": "dft", "known_error": "In our tests on 74 crystals, none a known magnet or with a U, 83 quadrupole couplings lay typically 10% from the measured ones, but small ones can be far off, and in four salts with nearly degenerate d orbitals Fe's Mössbauer splittings were mostly 1.6 to 3 times too large."}, "notes": ["The gradients are for atoms at rest. Vzz is the tensor's principal value of largest size. A coupling is the size of eQVzz/h, for the isotope's tabulated quadrupole moment Q (Stone, IAEA, INDC(NDS)-0833, 2021). A site's number counts its element's sites in the structure's order.", "Spin–orbit coupling is left out, which can move the gradients at and beside Eu. In our tests it moved some heavy elements' by next to nothing, and Bi's in Bi₂Se₃ by over half.", "The gradients are those of the magnetic state, whose order, uneven filling of the orbitals or slight distortion can give a site a gradient or an asymmetry that the structure's symmetry forbids. Where it makes a site's atoms differ, the largest is given. An NQR line leaves out the hyperfine field of that order, which would split it.", "The remaining notes are on the crystal's structure and ground state.", "r²SCAN puts Eu's filled 4f levels too high, which narrows the gap of a compound of divalent Eu or closes it, and its volume can be 5% too small. It also binds trivalent Eu too weakly, by about 0.6 eV for each Eu atom beyond its usual error, in our test against measurement.", "Beside the open 4f shell of trivalent Ce, Eu or Yb, the gap in r²SCAN usually opens at the 4f levels, and was 4 to 8 times too narrow in our tests on five oxides.", "r²SCAN can choose the wrong magnetic order, or give one to a crystal that really has none."], "caution": "The crystal's structure or ground state is in some doubt; see the notes after the results.", "values": {"sites": {"Na": {"Vzz_1e21_V_per_m2": 0.69, "asymmetry": 0.69, "Vzz_axis": "at 58° to its shortest bond (to O)", "isotope": "23Na", "quadrupole_coupling_size_MHz": 1.73, "highest_NQR_line_MHz": 0.929}, "Eu": {"Vzz_1e21_V_per_m2": null}, "P1": {"Vzz_1e21_V_per_m2": -6.73, "asymmetry": 0.55}, "P2": {"Vzz_1e21_V_per_m2": -6.98, "asymmetry": 0.71}, "P3": {"Vzz_1e21_V_per_m2": -7.35, "asymmetry": 0.62}, "P4": {"Vzz_1e21_V_per_m2": -6.92, "asymmetry": 0.61}, "O1": {"Vzz_1e21_V_per_m2": 14.0, "asymmetry": 0.35, "isotope": "17O", "quadrupole_coupling_size_MHz": 8.68, "highest_NQR_line_MHz": 2.55}, "O2": {"Vzz_1e21_V_per_m2": 13.6, "asymmetry": 0.34, "isotope": "17O", "quadrupole_coupling_size_MHz": 8.41, "highest_NQR_line_MHz": 2.47}, "O3": {"Vzz_1e21_V_per_m2": 8.4, "asymmetry": 0.22, "isotope": "17O", "quadrupole_coupling_size_MHz": 5.2, "highest_NQR_line_MHz": 1.55}, "O4": {"Vzz_1e21_V_per_m2": 8.35, "asymmetry": 0.33, "isotope": "17O", "quadrupole_coupling_size_MHz": 5.17, "highest_NQR_line_MHz": 1.52}, "O5": {"Vzz_1e21_V_per_m2": 8.65, "asymmetry": 0.24, "isotope": "17O", "quadrupole_coupling_size_MHz": 5.35, "highest_NQR_line_MHz": 1.59}, "O6": {"Vzz_1e21_V_per_m2": 8.53, "asymmetry": 0.15, "isotope": "17O", "quadrupole_coupling_size_MHz": 5.28, "highest_NQR_line_MHz": 1.58}, "O7": {"Vzz_1e21_V_per_m2": 13.3, "asymmetry": 0.39, "isotope": "17O", "quadrupole_coupling_size_MHz": 8.24, "highest_NQR_line_MHz": 2.4}, "O8": {"Vzz_1e21_V_per_m2": 8.6, "asymmetry": 0.21, "isotope": "17O", "quadrupole_coupling_size_MHz": 5.32, "highest_NQR_line_MHz": 1.58}, "O9": {"Vzz_1e21_V_per_m2": 8.76, "asymmetry": 0.23, "isotope": "17O", "quadrupole_coupling_size_MHz": 5.42, "highest_NQR_line_MHz": 1.61}, "O10": {"Vzz_1e21_V_per_m2": 13.5, "asymmetry": 0.35, "isotope": "17O", "quadrupole_coupling_size_MHz": 8.35, "highest_NQR_line_MHz": 2.45}, "O11": {"Vzz_1e21_V_per_m2": 8.43, "asymmetry": 0.08, "isotope": "17O", "quadrupole_coupling_size_MHz": 5.22, "highest_NQR_line_MHz": 1.56}, "O12": {"Vzz_1e21_V_per_m2": 8.07, "asymmetry": 0.25, "isotope": "17O", "quadrupole_coupling_size_MHz": 5.0, "highest_NQR_line_MHz": 1.48}}}, "structure": {"cell": {"a": 7.198, "b": 13.083, "c": 12.135, "beta": 125.73}, "sites": [["Na", "4e", 0.0628, 0.2216, 0.0633], ["Eu", "4e", 0.463, 0.2185, 0.9767], ["P", "4e", 0.0077, 0.6016, 0.2569], ["P", "4e", 0.1129, 0.6148, 0.7365], ["P", "4e", 0.3447, 0.6285, 0.1962], ["P", "4e", 0.4312, 0.09, 0.6993], ["O", "4e", 0.0728, 0.5131, 0.7907], ["O", "4e", 0.0974, 0.6258, 0.167], ["O", "4e", 0.095, 0.1468, 0.8976], ["O", "4e", 0.1928, 0.6082, 0.4056], ["O", "4e", 0.2002, 0.1659, 0.2946], ["O", "4e", 0.2152, 0.6893, 0.85], ["O", "4e", 0.2962, 0.5801, 0.7095], ["O", "4e", 0.3271, 0.7118, 0.1066], ["O", "4e", 0.3455, 0.162, 0.5837], ["O", "4e", 0.3521, 0.5221, 0.134], ["O", "4e", 0.3633, 0.1094, 0.7922], ["O", "4e", 0.4732, 0.1323, 0.1553]], "relaxed_in": "r²SCAN", "starting_structure": "a calculated one from the Materials Project"}, "ground_state": {"method": "r²SCAN", "program": "dft", "energy_above_hull_meV_per_atom": 0, "magnetic_order": "ferromagnetic", "kind_of_order_is_decided_in_this_method": false}, "notes_on_the_results": {"notes": ["In 10²¹ V/m², Vzz comes out as +10.8 (asymmetry 0.49) at Eu. That isn't given as a value, since the f shell isn't half full, and this calculation can't be relied on for which of its orbitals are filled.", "The remaining notes are on the crystal's structure and ground state.", "Its Eu has a moment of about 6 μB, which marks it as trivalent, or nearly so. The real trivalent ion has no moment in its ground state, since its orbital moment, which is left out here, cancels its spin. r²SCAN also puts its one empty majority-spin 4f level at or just above the Fermi level, which closes any real gap or makes it far too narrow.", "The magnetic order is undecided, since the lowest states are too close to rank with confidence."]}, "run_times": {"this_property": ["r²SCAN single point with electric field gradients (72 atoms, 54 k-points, spin-polarised): 3.6 min on 16 vCPUs (AMD EPYC)."]}}